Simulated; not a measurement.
{"formula": "PrInO3", "space_group": "Pnma", "property": "relaxed structure and formation energy", "method": {"name": "r²SCAN", "program": "our DFT code", "known_error": "On compounds of trivalent lanthanides with 4f in the core in our tests, it missed measured volumes by 1.5% and five formation enthalpies by 0.1 eV per atom on average. Its competing phases and elements may have used one too. Put on one zero, their energies agreed within 0.13 meV per atom in nine of ten, but about one magnetic run in fifty ended in another state."}, "notes": ["A learned potential took the relaxation's first steps, and DFT finished it. No distortion of lower symmetry was looked for, except any that an order of spins or orbitals brings, so the crystal may be unstable against one.", "The hull is built from a list of measured and predicted phases of these elements, in the same method. Most of those were relaxed by a learned potential and then loosely by DFT, which in a few left the potential's cell as it was.", "A label such as O1 counts that element's sites, in the structure's order.", "The formation energy is relative to double hcp Pr, tetragonal In and O₂ molecules.", "Pr is calculated as trivalent, with its 4f electrons held in the core, so their moment and levels are left out. Its PAW file is pslibrary's, regenerated with an added f projector that was set by agreement with VASP.", "Holding 4f in the core leaves false steps in formation energy from one lanthanide to the next. In our tests against measurement, and relative to La₂O₃, the sesquioxides in plain r²SCAN are bound too weakly by 0.4 eV for each Pr, 0.25 for Nd and 0.1 for Sm, and too strongly by up to 0.1 for Tb to Er and 0.2 for Tm. Gd's and Lu's, with 4f in the valence, are 0.15 and 0.2 too weak on that scale. The steps are smaller in alloys. The energy above the hull mostly cancels these steps. A frozen 4f shell overstates the lanthanides' contraction. In our r²SCAN tests against measured cells, insulators' volumes were typically 2% too large with Pr or Nd and 1 to 2% too small with Dy to Tm, against 0.5% too large with Y, La or Lu. Pr's filled 4f level can really lie above the anions' bands, and narrow the gap greatly. Pr₂O₃'s measured optical gap is 3.9 eV (quoted by Boust et al., arXiv:2110.00400), while in our test HSE06 gave 5.3 with Pr's 4f shell frozen.", "The gap in r²SCAN is usually too narrow, unless a real 4f level lies inside it."], "structure": {"cell": {"a": 5.958, "b": 8.205, "c": 5.676}, "sites": [["Pr", "4c", 0.0606, 0.25, 0.4812], ["In", "4a", 0, 0, 0], ["O", "4c", 0.4526, 0.25, 0.6182], ["O", "8d", 0.1971, 0.5618, 0.6945]], "relaxed_in": "r²SCAN", "before_relaxation": {"source": "a calculated one from the Materials Project", "space_group": "Pnma", "cell": {"a": 5.964, "b": 8.207, "c": 5.673}, "sites": [["Pr", "4c", 0.0611, 0.25, 0.4808], ["In", "4a", 0, 0, 0], ["O", "4c", 0.451, 0.25, 0.6201], ["O", "8d", 0.1967, 0.5625, 0.6937]]}}, "values": {"formation_energy_eV_per_atom": -2.731, "energy_above_hull_meV_per_atom": 0, "band_gap_eV": 3.39, "gap_is_direct": true, "least_direct_gap_eV": 3.39, "density_g_per_cm3": 7.27, "volume_Å3_per_atom": 13.87, "magnetic_order_without_4f_moments": "none", "dimensions_of_bonding": 3, "is_polar": false, "nearest_neighbours_Å": {"In–O": 2.16, "Pr–O": 2.36}, "neighbours": {"Pr": "8 O at 2.36 to 2.94 Å [1 more O at 3.46 Å]", "In": "6 O (2 at 2.16 and 4 at 2.18 Å) [InO₆ octahedron]", "O1": "2 In at 2.18 Å and 2 Pr at 2.36 and 2.46 Å", "O2": "2 In at 2.16 and 2.18 Å (144° apart) and 3 Pr (1 at 2.40, 1 at 2.67 and 1 at 2.94 Å)"}, "shortest_distances_of_other_pairs_Å": {"Pr–In": 3.33, "Pr–Pr": 3.97}, "lowest_mixture_of_other_formulas": [{"formula": "In2O3", "space_group": "Ia-3", "share_of_atoms": 0.5, "formation_energy_eV_per_atom": -1.851, "structure_is_from": "the Materials Project"}, {"formula": "Pr2O3", "space_group": "Ia-3", "share_of_atoms": 0.5, "formation_energy_eV_per_atom": -3.548, "structure_is_from": "the Materials Project"}], "energy_above_that_mixture_meV_per_atom": -32}, "notes_on_the_results": {"notes": ["Through its 8 O, Pr shares faces with 2 In, edges with 4 Pr and 4 In, and corners with 6 Pr and 2 In. Through its 6 O, In shares faces with 2 Pr, edges with 4 Pr, and corners with 2 Pr and 6 In (In–O–In 141 to 144°).", "Learned potentials relaxed some other structures of this formula and put them higher, and DFT didn't calculate them, so one may still be lower. The nearest are in space groups P6_3cm and R-3c, and are estimated to lie about 15 and 25 meV per atom higher.", "The relaxed crystal is itself among the listed phases, one from the Materials Project, and the Materials Project or the COD lists a sample in its space group.", "No moments survive from a start with parallel spins.", "The band gap is direct, at Γ."]}, "run_times": {"relaxation_and_ground_state": ["The learned potential PET-OMat, first guess at the structure, which DFT may not use (20 atoms): 8 s on 4 vCPUs (Intel Xeon).", "Our DFT code, r²SCAN single point, 2 runs (20 atoms): 12 s (36 k-points, spin-polarised) and 20 s (150 k-points) on 4 vCPUs (Intel Xeon 6975P-C).", "Our DFT code, r²SCAN relaxation (20 atoms, 36 k-points, 5 steps): 19 s on 4 vCPUs (Intel Xeon Platinum 8375C).", "Our DFT code, r²SCAN single point with band energies, 2 runs (20 atoms, 36 k-points): 15 s (bands at 14 k-points) and 23 s (bands at 72 k-points) on 4 vCPUs (Intel Xeon).", "Together these used 6.5 vCPU-minutes."]}}